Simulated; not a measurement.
{"formula": "Pd4Pt2Ga", "space_group": "P1", "property": "relaxed structure and formation energy", "method": {"name": "r²SCAN", "program": "dft", "known_error": "On alloys and other crystals with few anions or none in our tests, it missed measured formation enthalpies by 0.05 eV per atom and volumes by 1.5% on average. Its competing phases and elements may have used any of our builds. Put on one zero, their energies agreed within 0.13 meV per atom in nine of ten, but about one magnetic run in fifty ended in another state."}, "notes": ["A learned potential took the relaxation's first steps, and DFT finished it. No distortion of lower symmetry was looked for, except any that an order of spins or orbitals brings, so the crystal may be unstable against one.", "The values with spin–orbit coupling rest on a further run, with no atom moved. All the others leave it out.", "The hull is built from a list of measured and predicted phases of these elements, in the same method. Most of those were relaxed by a learned potential and then loosely by DFT, which in a few left the potential's cell as it was.", "In our tests the cohesive energies of 22 transition metals missed by 0.4 eV per atom on average, and a compound carries its elements' errors in proportion.", "The states at the Fermi level are averaged over about 0.1 eV.", "A label such as Pd1 counts that element's sites, in the structure's order.", "The formation energy is relative to fcc Pd (ferromagnetic in r²SCAN, unlike the real metal; the moments lower that metal by about 10 meV per Pd atom), fcc Pt and α-Ga.", "Our list of phases has no other structure of this formula, so none was compared."], "structure": {"cell": {"a": 5.519, "b": 6.214, "c": 7.184, "alpha": 106.12, "beta": 110.43, "gamma": 102.27}, "sites": [["Pd", "1a", 0, 0, 0], ["Pd", "1a", 0.0608, 0.5584, 0.8463], ["Pd", "1a", 0.2704, 0.2818, 0.4517], ["Pd", "1a", 0.4948, 0.9853, 0.9958], ["Pd", "1a", 0.6286, 0.1426, 0.7168], ["Pd", "1a", 0.6914, 0.7009, 0.5689], ["Pd", "1a", 0.7602, 0.2748, 0.4194], ["Pd", "1a", 0.8446, 0.8497, 0.2841], ["Pt", "1a", 0.197, 0.714, 0.5698], ["Pt", "1a", 0.3453, 0.8494, 0.2837], ["Pt", "1a", 0.4182, 0.4168, 0.1107], ["Pt", "1a", 0.9293, 0.4256, 0.1428], ["Ga", "1a", 0.1032, 0.1153, 0.706], ["Ga", "1a", 0.5871, 0.5832, 0.8593]], "relaxed_in": "r²SCAN", "before_relaxation": {"source": "a calculated one from the Alexandria database", "space_group": "P1", "cell": {"a": 5.573, "b": 6.263, "c": 7.252, "alpha": 106.05, "beta": 110.37, "gamma": 102.39}, "sites": [["Pd", "1a", 0, 0, 0], ["Pd", "1a", 0.063, 0.5586, 0.848], ["Pd", "1a", 0.2725, 0.2826, 0.4483], ["Pd", "1a", 0.4951, 0.986, 0.9969], ["Pd", "1a", 0.627, 0.1439, 0.7173], ["Pd", "1a", 0.6941, 0.7026, 0.5693], ["Pd", "1a", 0.7643, 0.2758, 0.4213], ["Pd", "1a", 0.8463, 0.8494, 0.284], ["Pt", "1a", 0.1994, 0.7146, 0.5709], ["Pt", "1a", 0.3468, 0.8496, 0.2842], ["Pt", "1a", 0.419, 0.417, 0.1135], ["Pt", "1a", 0.9291, 0.4254, 0.1438], ["Ga", "1a", 0.1041, 0.1166, 0.7057], ["Ga", "1a", 0.587, 0.5834, 0.8592]]}}, "values": {"formation_energy_eV_per_atom": -0.287, "energy_above_hull_meV_per_atom": 17, "cohesive_energy_eV_per_atom": 4.66, "band_gap_eV": 0.0, "states_at_fermi_level_per_eV_per_atom": 0.99, "unenhanced_sommerfeld_coefficient_mJ_per_K2_per_mol_of_atoms": 2.33, "density_g_per_cm3": 14.12, "volume_Å3_per_atom": 14.88, "magnetic_order": "none", "formation_energy_with_spin_orbit_eV_per_atom": -0.285, "band_gap_with_spin_orbit_eV": 0.0, "states_at_fermi_level_with_spin_orbit_per_eV_per_atom": 0.91, "dimensions_of_bonding": 3, "is_polar": true, "nearest_neighbours_Å": {"Pd–Ga": 2.59, "Pt–Ga": 2.64, "Pd–Pt": 2.69, "Pd–Pd": 2.7, "Pt–Pt": 2.73}, "neighbours": {"Pd1": "2 Ga at 2.61 and 2.71 Å, 3 Pt (1 at 2.72, 1 at 2.77 and 1 at 2.79 Å) and 7 Pd at 2.76 to 2.86 Å [cuboctahedron]", "Pd2": "3 Ga (1 at 2.68, 1 at 2.75 and 1 at 2.84 Å), 4 Pt at 2.69 to 2.79 Å and 5 Pd (1 at 2.73, 1 at 2.78 and 3 at 2.80 Å) [cuboctahedron]", "Pd3": "2 Ga at 2.66 and 2.67 Å, 6 Pd at 2.70 to 2.86 Å and 4 Pt at 2.74 to 3.10 Å [cuboctahedron]", "Pd4 and Pd6": "2 Ga at 2.59 to 2.86 Å, 6 Pd at 2.71 to 2.80 Å and 4 Pt at 2.71 to 2.90 Å [cuboctahedron]", "Pd5": "3 Ga (1 at 2.69, 1 at 2.73 and 1 at 2.84 Å), 6 Pd at 2.70 to 2.83 Å and 3 Pt (1 at 2.73, 1 at 2.77 and 1 at 2.80 Å) [cuboctahedron]", "Pd7": "7 Pd at 2.71 to 2.80 Å, 4 Pt at 2.76 to 2.86 Å and 1 Ga at 2.83 Å [cuboctahedron]", "Pd8": "2 Ga at 2.67 and 2.69 Å, 5 Pd at 2.75 to 2.78 Å and 5 Pt (3 at 2.75, 1 at 2.76 and 1 at 2.78 Å) [cuboctahedron]", "Pt1": "2 Ga at 2.64 and 2.86 Å, 8 Pd at 2.69 to 2.86 Å and 2 Pt at 2.73 Å [cuboctahedron]", "Pt2": "3 Pt (1 at 2.73, 1 at 2.75 and 1 at 2.81 Å) and 9 Pd at 2.75 to 2.80 Å [cuboctahedron]", "Pt3": "2 Ga at 2.65 Å, 7 Pd at 2.71 to 3.10 Å and 3 Pt (1 at 2.74, 1 at 2.80 and 1 at 2.81 Å) [cuboctahedron]", "Pt4": "7 Pd at 2.72 to 2.86 Å, 4 Pt at 2.73 to 2.80 Å and 1 Ga at 2.81 Å [cuboctahedron]", "Ga1": "9 Pd at 2.61 to 2.86 Å, 2 Pt at 2.64 and 2.65 Å and 1 Ga at 3.11 Å [cuboctahedron]", "Ga2": "8 Pd at 2.59 to 2.84 Å, 3 Pt (1 at 2.65, 1 at 2.81 and 1 at 2.86 Å) and 1 Ga at 3.11 Å [cuboctahedron]"}, "lowest_mixture_of_other_formulas": [{"formula": "Pd13Ga5", "space_group": "C2/m", "share_of_atoms": 0.514, "formation_energy_eV_per_atom": -0.558, "structure_is_from": "the Materials Project"}, {"formula": "Pd3Pt5", "space_group": "R-3m", "share_of_atoms": 0.343, "formation_energy_eV_per_atom": -0.036, "structure_is_from": "Alexandria"}, {"formula": "PdPt", "space_group": "R-3m", "share_of_atoms": 0.143, "formation_energy_eV_per_atom": -0.04, "structure_is_from": "the Materials Project"}], "energy_above_that_mixture_meV_per_atom": 17}, "notes_on_the_results": {"notes": ["The relaxed crystal is itself among the listed phases, one from Alexandria.", "No lower state came from starting with parallel or opposed spins."]}, "run_times": {"relaxation_and_ground_state": ["The learned potential PET-MAD, first guess at the structure, which DFT may not use (14 atoms): 9 s on 4 vCPUs (Intel Xeon).", "r²SCAN single point (14 atoms, 45 k-points, spin-polarised): 41 s on 4 vCPUs (AMD EPYC).", "r²SCAN single point, 21 runs: from 20 s (14 atoms, 175 k-points, spin-polarised, light settings) to 2.4 min (28 atoms, 100 k-points, spin-polarised, light settings) on 16 vCPUs, summing to 15 min.", "r²SCAN relaxation, 2 runs (14 atoms): 36 s (200 k-points, 5 steps) and 77 s (432 k-points, 4 steps) on 16 vCPUs.", "r²SCAN single point with band energies (14 atoms, 245 k-points, bands at 583 k-points): 2.5 min on 16 vCPUs (Intel Xeon).", "r²SCAN single point with density of states (14 atoms, 96 k-points, 768-point k-mesh for the density of states): 69 s on 16 vCPUs (Intel Xeon).", "r²SCAN+SOC single point with density of states (14 atoms, 96 k-points, 768-point k-mesh for the density of states): 2.4 min on 16 vCPUs (AMD EPYC).", "Together these used 6.3 vCPU-hours."]}}